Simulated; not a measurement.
{"series": "AlN with 4 X on cation sites and 4 Hf on cation sites, in a cell of 48 formula units, as a film at +2% strain", "what_changes": "the element X", "about": "These values are gathered from the members' own records, and the series may have further members that aren't given here. A pair of members is compared in the methods that have both. The methods disagree on it if two put it in opposite orders, each by more than any stated margin, and it's otherwise too close to tell if one is within that margin. Signs are counted likewise. A percentage is null where the mean size is within the margin. Agreement between methods doesn't show that they're right.", "quantities": [{"quantity": "the wurtzite phase's gap, in eV", "methods_and_checks": ["DFT, from structures that the learned potential PET-MAD proposed. Each semilocal functional has its own relaxations, and any other method is a single point on those of r²SCAN+rVV10. A film is a bulk cell, strained from its own composition's stress-free wurtzite phase. The gap counts a defect's level. The nearest checks against measurements follow. The HSE06 gap, against AlScN, AlBN, AlYN and ZnMgO films: 12% off on 13 values (mark 10%); the changes are 39% off; 7 of 8 go the right way. This missed our marks."], "members": [{"member": "Mg", "r²SCAN+rVV10": 3.09, "r²SCAN": 3.12, "PBEsol": 2.64, "LDA": 2.63, "HSE06": 3.87}, {"member": "Ca", "r²SCAN+rVV10": 2.91, "r²SCAN": 2.94, "PBEsol": 2.51, "LDA": 2.49, "HSE06": 3.72}, {"member": "Zn", "r²SCAN+rVV10": 2.88, "r²SCAN": 2.91, "PBEsol": 2.47, "LDA": 2.45, "HSE06": 3.7}], "agreement": {"margin": 0.03, "all methods": {"on_each_member's_sign": {"agree": 3, "disagree": 0}, "on_each_pair's_order": {"agree": 2, "disagree": 0, "too_close_to_tell": 1}}, "r²SCAN against r²SCAN+rVV10": {"on_each_member's_sign": {"agree": 3, "disagree": 0}, "on_each_pair's_order": {"agree": 2, "disagree": 0, "too_close_to_tell": 1}, "mean_difference": 0.03, "mean_absolute_difference_as_percent_of_the_mean_size": 1.0, "mean_absolute_difference_in_changes_between_members_as_percent_of_their_mean_size": 0.0}, "PBEsol against r²SCAN+rVV10": {"on_each_member's_sign": {"agree": 3, "disagree": 0}, "on_each_pair's_order": {"agree": 2, "disagree": 0, "too_close_to_tell": 1}, "mean_difference": -0.42, "mean_absolute_difference_as_percent_of_the_mean_size": 14.2, "mean_absolute_difference_in_changes_between_members_as_percent_of_their_mean_size": 23.8}, "LDA against r²SCAN+rVV10": {"on_each_member's_sign": {"agree": 3, "disagree": 0}, "on_each_pair's_order": {"agree": 2, "disagree": 0, "too_close_to_tell": 1}, "mean_difference": -0.437, "mean_absolute_difference_as_percent_of_the_mean_size": 14.8, "mean_absolute_difference_in_changes_between_members_as_percent_of_their_mean_size": 19.0}, "HSE06 against r²SCAN+rVV10": {"on_each_member's_sign": {"agree": 3, "disagree": 0}, "on_each_pair's_order": {"agree": 2, "disagree": 0, "too_close_to_tell": 1}, "mean_difference": 0.803, "mean_absolute_difference_as_percent_of_the_mean_size": 27.1, "mean_absolute_difference_in_changes_between_members_as_percent_of_their_mean_size": 19.0}}}, {"quantity": "the barrier to uniform reversal by the layered hexagonal structure, in meV per formula unit", "methods_and_checks": ["DFT, from structures that the learned potential PET-MAD proposed. Each semilocal functional has its own relaxations, and any other method is a single point on those of r²SCAN+rVV10. A film is a bulk cell, strained from its own composition's stress-free wurtzite phase. A barrier is its top over the starting state, so it leaves out the larger climb from any lower structure on the way. Barriers have no measured values. The nearest checks against measurements follow, for r²SCAN+rVV10. The steepest slope of a uniform reversal's energy against its polarisation, in stress-free cells, against alloy films' coercive fields: 4.0 times as large on 9 values (mark 50%). This missed our marks. In clamped AlScN it's 6 times. Films switch by nuclei and moving walls. That slope's relative changes, against those of coercive fields: the changes are 39% off; 12 of 14 go the right way. This met our marks."], "members": [{"member": "Mg", "r²SCAN+rVV10": 191.8, "r²SCAN": 199.9, "PBEsol": 162.3, "LDA": 160.4, "HSE06": 193.1}, {"member": "Ca", "r²SCAN+rVV10": 236.2, "r²SCAN": 243.9, "PBEsol": 197.6, "LDA": 196.1, "HSE06": 237.0}, {"member": "Zn", "r²SCAN+rVV10": 228.7, "r²SCAN": 236.0, "PBEsol": 197.7, "LDA": 199.5, "HSE06": 231.1}], "agreement": {"margin": 2.0, "all methods": {"on_each_member's_sign": {"agree": 3, "disagree": 0}, "on_each_pair's_order": {"agree": 2, "disagree": 1}}, "r²SCAN against r²SCAN+rVV10": {"on_each_member's_sign": {"agree": 3, "disagree": 0}, "on_each_pair's_order": {"agree": 3, "disagree": 0}, "mean_difference": 7.7, "mean_absolute_difference_as_percent_of_the_mean_size": 3.5, "mean_absolute_difference_in_changes_between_members_as_percent_of_their_mean_size": 1.8}, "PBEsol against r²SCAN+rVV10": {"on_each_member's_sign": {"agree": 3, "disagree": 0}, "on_each_pair's_order": {"agree": 2, "disagree": 0, "too_close_to_tell": 1}, "mean_difference": -33.0, "mean_absolute_difference_as_percent_of_the_mean_size": 15.1, "mean_absolute_difference_in_changes_between_members_as_percent_of_their_mean_size": 20.5}, "LDA against r²SCAN+rVV10": {"on_each_member's_sign": {"agree": 3, "disagree": 0}, "on_each_pair's_order": {"agree": 2, "disagree": 1}, "mean_difference": -33.6, "mean_absolute_difference_as_percent_of_the_mean_size": 15.3, "mean_absolute_difference_in_changes_between_members_as_percent_of_their_mean_size": 24.5}, "HSE06 against r²SCAN+rVV10": {"on_each_member's_sign": {"agree": 3, "disagree": 0}, "on_each_pair's_order": {"agree": 3, "disagree": 0}, "mean_difference": 1.5, "mean_absolute_difference_as_percent_of_the_mean_size": 0.7, "mean_absolute_difference_in_changes_between_members_as_percent_of_their_mean_size": 3.6}}}, {"quantity": "the barrier on the lowest free path found, in meV per formula unit", "methods_and_checks": ["DFT, from structures that the learned potential PET-MAD proposed. Each semilocal functional has its own relaxations, and any other method is a single point on those of r²SCAN+rVV10. A film is a bulk cell, strained from its own composition's stress-free wurtzite phase. A barrier is its top over the starting state, so it leaves out the larger climb from any lower structure on the way. On a free path the rows of atoms needn't reverse in step, so its barrier depends on the cell's size. The main method is r²SCAN+rVV10. The other methods have only the saddle that is highest in the main one. Barriers have no measured values. The nearest checks against measurements follow, for r²SCAN+rVV10. The steepest slope of a uniform reversal's energy against its polarisation, in stress-free cells, against alloy films' coercive fields: 4.0 times as large on 9 values (mark 50%). This missed our marks. In clamped AlScN it's 6 times. Films switch by nuclei and moving walls. That slope's relative changes, against those of coercive fields: the changes are 39% off; 12 of 14 go the right way. This met our marks."], "members": [{"member": "Mg", "r²SCAN+rVV10": 71.0, "r²SCAN": 68.7, "PBEsol": 68.0, "LDA": 70.4, "HSE06": 68.7}, {"member": "Ca", "r²SCAN+rVV10": 63.4, "r²SCAN": 61.1, "PBEsol": 60.3, "LDA": 62.4, "HSE06": 60.7}, {"member": "Zn", "r²SCAN+rVV10": 71.5, "r²SCAN": 69.6, "PBEsol": 68.5, "LDA": 70.6, "HSE06": 69.7}], "agreement": {"margin": 2.0, "all methods": {"on_each_member's_sign": {"agree": 3, "disagree": 0}, "on_each_pair's_order": {"agree": 2, "disagree": 0, "too_close_to_tell": 1}}, "r²SCAN against r²SCAN+rVV10": {"on_each_member's_sign": {"agree": 3, "disagree": 0}, "on_each_pair's_order": {"agree": 2, "disagree": 0, "too_close_to_tell": 1}, "mean_difference": -2.17, "mean_absolute_difference_as_percent_of_the_mean_size": 3.2, "mean_absolute_difference_in_changes_between_members_as_percent_of_their_mean_size": 4.9}, "PBEsol against r²SCAN+rVV10": {"on_each_member's_sign": {"agree": 3, "disagree": 0}, "on_each_pair's_order": {"agree": 2, "disagree": 0, "too_close_to_tell": 1}, "mean_difference": -3.03, "mean_absolute_difference_as_percent_of_the_mean_size": 4.4, "mean_absolute_difference_in_changes_between_members_as_percent_of_their_mean_size": 1.2}, "LDA against r²SCAN+rVV10": {"on_each_member's_sign": {"agree": 3, "disagree": 0}, "on_each_pair's_order": {"agree": 2, "disagree": 0, "too_close_to_tell": 1}, "mean_difference": -0.833, "mean_absolute_difference_as_percent_of_the_mean_size": 1.2, "mean_absolute_difference_in_changes_between_members_as_percent_of_their_mean_size": 4.9}, "HSE06 against r²SCAN+rVV10": {"on_each_member's_sign": {"agree": 3, "disagree": 0}, "on_each_pair's_order": {"agree": 2, "disagree": 0, "too_close_to_tell": 1}, "mean_difference": -2.27, "mean_absolute_difference_as_percent_of_the_mean_size": 3.3, "mean_absolute_difference_in_changes_between_members_as_percent_of_their_mean_size": 11.1}}}, {"quantity": "the polarisation that reverses by the layered hexagonal structure, in μC/cm²", "methods_and_checks": ["DFT, from structures that the learned potential PET-MAD proposed. Each semilocal functional has its own relaxations, and any other method is a single point on those of r²SCAN+rVV10. A film is a bulk cell, strained from its own composition's stress-free wurtzite phase. The nearest checks against measurements follow, for r²SCAN+rVV10. The polarisation, against the remanent one of AlScN, AlBN, AlYN, AlGdN, GaScN and ZnMgO films: 7% off on 15 values (mark 10%); the changes are 37% off; 6 of 6 go the right way. This met our marks."], "members": [{"member": "Mg", "r²SCAN+rVV10": 113.1, "r²SCAN": 113.4, "PBEsol": 111.2, "LDA": 112.5}, {"member": "Ca", "r²SCAN+rVV10": 111.6, "r²SCAN": 111.8, "PBEsol": 109.7, "LDA": 110.7}, {"member": "Zn", "r²SCAN+rVV10": 115.2, "r²SCAN": 115.4, "PBEsol": 113.6, "LDA": 115.2}], "agreement": {"margin": 0.3, "all methods": {"on_each_member's_sign": {"agree": 3, "disagree": 0}, "on_each_pair's_order": {"agree": 3, "disagree": 0}}, "r²SCAN against r²SCAN+rVV10": {"on_each_member's_sign": {"agree": 3, "disagree": 0}, "on_each_pair's_order": {"agree": 3, "disagree": 0}, "mean_difference": 0.233, "mean_absolute_difference_as_percent_of_the_mean_size": 0.2, "mean_absolute_difference_in_changes_between_members_as_percent_of_their_mean_size": 2.8}, "PBEsol against r²SCAN+rVV10": {"on_each_member's_sign": {"agree": 3, "disagree": 0}, "on_each_pair's_order": {"agree": 3, "disagree": 0}, "mean_difference": -1.8, "mean_absolute_difference_as_percent_of_the_mean_size": 1.6, "mean_absolute_difference_in_changes_between_members_as_percent_of_their_mean_size": 8.3}, "LDA against r²SCAN+rVV10": {"on_each_member's_sign": {"agree": 3, "disagree": 0}, "on_each_pair's_order": {"agree": 3, "disagree": 0}, "mean_difference": -0.5, "mean_absolute_difference_as_percent_of_the_mean_size": 0.4, "mean_absolute_difference_in_changes_between_members_as_percent_of_their_mean_size": 25.0}}}]}